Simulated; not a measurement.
{"formula": "Li8TaNb7O24", "space_group": "R3", "property": "point defect", "of": {"defect": "O vacancy", "site": ["O", "9b", 0.0225, 0.6721, 0.2174]}, "method": {"name": "DD-RSH-CAM supercell at one k-point, with the atoms relaxed from where r²SCAN left them after a search in PBEsol, and corrected for its size, with r²SCAN's changes of energy in a larger supercell of 160 atoms", "program": "VASP 6.6.1, with our DFT code for the band gap and the permittivities, and pydefect 0.10.1 for the correction", "known_error": "Seven anion vacancies' levels were 0.2 eV from measured ones on average; those tests had no larger supercell and no relaxation in the hybrid."}, "notes": ["VASP then relaxed the perfect cell and four of the defect's structures in DD-RSH-CAM, on the same lattice. The perfect cell's atoms moved by up to 0.04 Å, which gained 0.43 eV, and the defect's structures were given the same moves beforehand. The valence-band top is the perfect cell's highest level, moved by r²SCAN's step from its k-point to the true top. The gap of 6.21 eV is DD-RSH-CAM's by our DFT code on r²SCAN's structure, plus the 0.12 eV by which relaxing widened it at the cell's k-point. These values leave out spin–orbit coupling, which narrows the ground state's gap by 0.05 eV. DD-RSH-CAM's share of exact exchange falls from 100% at short range to 20% at long range, which is the inverse of the crystal's electronic permittivity, and is half way between at 0.3 Å. Where a band edge is made of d levels whose shell isn't full, DD-RSH-CAM's gap can be far too wide: by 1 to 3 eV in the monoxides from MnO to NiO (Liu et al., 2020, J. Phys.: Condens. Matter 32, 015502). In our tests it is 0.7 eV too wide in TiO₂, whose shell is empty, and in LiCoO₂, whose cobalt has no moment, it is 6.5 eV where HSE06 gives 4.2.", "But for a few atoms, the crystal's cell is nearly 4 copies of a smaller one. The smaller cell's bands and phonon branches are folded into this one's zone, so a gap may be direct, or a state or mode lie at Γ, only by that folding.", "An element's sites are numbered in the order in which the structure lists them.", "The remaining notes are on the crystal's structure and ground state.", "In a wide-gap oxide of Ti, V, Nb, Ta, Mo or W, the gap in r²SCAN is typically 0 to 15% below the measured edge of absorption, by our tests."], "caution": "Some of these results are doubtful; see the notes after them.", "structure": {"cell": {"a": 10.274, "c": 13.874}, "sites": [["Li", "3a", 0, 0, 0], ["Li", "3a", 0, 0, 0.4978], ["Li", "9b", 0.0001, 0.4999, 0.4984], ["Li", "9b", 0.1666, 0.8326, 0.3323], ["Ta", "3a", 0, 0, 0.7836], ["Nb", "3a", 0, 0, 0.2802], ["Nb", "9b", 0.0021, 0.5017, 0.281], ["Nb", "9b", 0.1666, 0.8334, 0.1135], ["O", "9b", 0.0222, 0.1717, 0.2171], ["O", "9b", 0.022, 0.3508, 0.7168], ["O", "9b", 0.0225, 0.6721, 0.2174], ["O", "9b", 0.0237, 0.8515, 0.7173], ["O", "9b", 0.1494, 0.4777, 0.217], ["O", "9b", 0.1497, 0.6719, 0.7173], ["O", "9b", 0.1616, 0.0185, 0.8834], ["O", "9b", 0.1615, 0.1445, 0.3839]], "relaxed_in": "r²SCAN", "starting_structure": "an ordered model of a disordered alloy, made by putting other elements into a structure from the Materials Project or the Crystallography Open Database and relaxing it with the learned potential PET-OMat"}, "values": {"host_band_gap_eV": 6.21, "stable_charges": [2, 1, 0], "further_charges_may_be_stable": true, "transition_levels": [{"charges": "+2/+1", "above_valence_band_eV": 4.63, "below_conduction_band_eV": 1.57}, {"charges": "+1/0", "above_valence_band_eV": 5.37, "below_conduction_band_eV": 0.84}], "capture_of_a_carrier": {"charge_before": 1, "captures": "hole", "zero_phonon_line_eV": 4.63, "relaxation_energy_eV": 1.27, "mean_phonon_energy_meV": 79, "huang_rhys_factor": 16.0, "classical_barrier_to_nonradiative_capture_eV": 2.23, "emission_peak_if_radiative_eV": 3.36, "emission_width_at_300_K_eV": 0.78}}, "ground_state": {"method": "r²SCAN", "program": "our DFT code", "energy_above_hull_meV_per_atom": 0, "magnetic_order": "none"}, "notes_on_the_results": {"notes": ["Charges from +2 to 0 were calculated, in a supercell of 80 atoms whose images lie 10.3 Å apart. There, at one mean-value k-point, away from Γ, VASP relaxed 18 defect structures with PBEsol, and then, with r²SCAN, the best at each charge that the defect held. A relaxation stops, often at its first step in the second functional, once it is predicted to gain under 4 meV more in the first or 8 meV in the second, and that gain is counted. One that runs out of steps may have up to 50 meV left. The size correction (after Kumagai and Oba) uses a static permittivity of 25 to 40 by axis. Each of three sites of O had its own search through the charges. The numbers here are for the site O3, on which the defect costs least in r²SCAN, to within 0.1 eV, in mid-gap. Of the eight sites that O has, only three were calculated.", "With r²SCAN, VASP also relaxed the states that are stable or nearly so in a larger supercell, of 160 atoms whose images lie 12.7 Å apart, and corrected them likewise. That changed their energies by +0.06 eV at +2, −0.03 eV at +1 and +0.08 eV at 0. DD-RSH-CAM wasn't run in that cell, and its energies at those charges are given the same changes.", "As the Fermi level rises through the gap, the defect's charge goes from +2 to +1, then 0. (+2/+1) lies 4.63 eV above the valence-band top and 1.57 eV below the conduction-band bottom. (+1/0) lies 5.37 eV above the valence-band top and 0.84 eV below the conduction-band bottom.", "Counting from the valence-band top, the study from r²SCAN's energies, in HSE06's gap of 5.0 eV, has (+2/+1) at 3.99 eV; (+1/0) not settled. That puts (+2/+1) 1.05 eV below HSE06's conduction-band bottom.", "At a charge of +2, its 2 nearest Nb (at first 1.86 to 2.13 Å away) move by 0.2 to 0.5 Å outwards, and its 2 nearest Li (at first 2.08 to 2.25 Å away) move about 0.25 Å outwards. At a charge of +1, with one unpaired electron and 77% of the atoms' spin on one Nb, its 2 nearest Nb (at first 1.86 to 2.13 Å away) move about 0.25 Å outwards, and its 2 nearest Li (at first 2.08 to 2.25 Å away) move about 0.2 Å outwards. At a charge of 0, its 2 nearest Nb (at first 1.86 to 2.13 Å away) move about 0.1 Å outwards, and its 2 nearest Li (at first 2.08 to 2.25 Å away) move about 0.1 Å outwards.", "The defect's own relaxation in DD-RSH-CAM gained 0.03 eV at +2, 0.03 eV at +1 and 0.10 eV at 0.", "At a charge of +1 the defect can capture a hole from the valence-band top, which frees 4.63 eV. The atoms then move, by 2.5 amu^½ Å in mass-weighted distance, and give 1.27 eV to phonons, so the emission peaks at 3.36 eV. Of that relaxation, 0.40 eV is the correction for the cell's size, mostly for the ions' polarisation beyond it. The motion and its forces are only those within the cell. By the forces that set off that motion, the phonons' mean energy is 79 meV, and so the Huang–Rhys factor is 16. That makes the band 0.75 eV wide at half its height in the cold, and 0.78 eV at 300 K. The two states' parabolas cross 2.2 eV up, which is the classical barrier to capture without light. Any error in DD-RSH-CAM's gap passes into these energies. Stiff modes rule the phonons' mean energy, so the Huang–Rhys factor is a lower bound. This hybrid's light wasn't checked against measurement.", "No run was made at a negative charge, since the search stops where PBEsol shows no level of the defect's own for more electrons, so such a state isn't ruled out.", "The levels on the other sites are only for information, and are from r²SCAN's energies in the first supercell, counted from HSE06's valence-band top. On O6 it costs 0.03 eV more in mid-gap, and has (+2/+1) at 4.09 eV; (+1/0) not settled. On O7 it costs 0.13 eV more in mid-gap, and has (+2/+1) at 4.03 eV; (+1/0) at 4.43 eV. Another site is within 0.1 eV of the cheapest somewhere in the gap, and its donor and acceptor levels may differ from the reported site's by over 0.25 eV, so the real crystal may have both sites' levels. So a lower state on another site may have been missed."]}, "run_times": {"this_property": ["Our DFT code, r²SCAN DFPT permittivity and Born charges with their ground state (40 atoms, 3×3×3 k-mesh, further k-points of its own for the field's response): 30 s on 16 vCPUs (AMD EPYC).", "Our DFT code, RPA@r²SCAN dielectric matrix at one q-point with its ground state (40 atoms, 1 k-point, 1,764 empty bands, 150 eV screening cutoff): 48 s on 16 vCPUs (AMD EPYC).", "Our DFT code, DD-RSH-CAM single point (40 atoms, 3×3×3 k-mesh): 2.4 min on 16 vCPUs (AMD EPYC).", "Our DFT code, DD-RSH-CAM's screened stand-in single point with band energies (40 atoms, 3×3×3 k-mesh, bands at 6 k-points): 6.2 min on 16 vCPUs (AMD EPYC).", "Our DFT code, HSE06 single point with band energies (40 atoms, 3×3×3 k-mesh, bands at 6 k-points): 4.4 min on 16 vCPUs (AMD EPYC).", "Our DFT code, r²SCAN single point with band energies (40 atoms, 54 k-points, bands at 4 k-points): 17 s on 16 vCPUs (AMD EPYC).", "Our DFT code, r²SCAN DFPT Γ-point phonons, permittivity and Born charges with their ground state (40 atoms, 3×3×3 k-mesh, further k-points of its own for the field's response): 2.0 min on 16 vCPUs (AMD EPYC).", "pydefect, finite-size charge corrections, 37 runs: 2 to 6 s each on 4 vCPUs, summing to 1.7 min.", "Its runs, timed or not, include those on the perfect crystal, and the semilocal search for the defect's structures."]}}